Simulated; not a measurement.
{"formula": "In3AlP4", "space_group": "P-43m", "property": "point defect", "of": {"defect": "P on In's site"}, "method": {"name": "HSE06 supercell at one k-point, with the atoms held where r²SCAN left them after a search in PBEsol, and corrected for its size", "program": "VASP 6.6.1, with our DFT code for the band gap and the permittivities, and pydefect 0.10.1 for the correction", "known_error": "This sort of defect wasn't checked systematically, but donors' levels deeper than 0.1 eV were 0.3 eV from measured ones on average, and anion vacancies' 0.5 eV."}, "notes": ["Only the nearest neighbours are listed, so longer bonds may be left out.", "The remaining notes are on the crystal's structure and ground state.", "The gap in r²SCAN is typically 20 to 30% too narrow, by our tests."], "caution": "Some of these results are doubtful; see the notes after them.", "structure": {"cell": {"a": 5.793}, "sites": [["In", "3c", 0, 0.5, 0.5], ["Al", "1a", 0, 0, 0], ["P", "4e", 0.2386, 0.2386, 0.2386]], "relaxed_in": "r²SCAN", "starting_structure": "a calculated one from the Alexandria database"}, "values": {"host_band_gap_eV": 2.0, "stable_charges": [2, 1, 0, -1], "transition_levels": [{"charges": "+2/+1", "above_valence_band_eV": 1.18, "below_conduction_band_eV": 0.83}, {"charges": "+1/0", "above_valence_band_eV": 1.34, "below_conduction_band_eV": 0.66}, {"charges": "0/-1", "above_valence_band_eV": 1.85, "below_conduction_band_eV": 0.16}]}, "ground_state": {"method": "r²SCAN", "program": "our DFT code", "energy_above_hull_meV_per_atom": 9, "magnetic_order": "none"}, "notes_on_the_results": {"notes": ["Charges from +2 to −2 were calculated, in a supercell of 48 atoms whose images lie 10.0 Å apart. There, at one mean-value k-point, away from Γ, VASP relaxed 15 defect structures with PBEsol, and then, with r²SCAN, the best at each charge that the defect held. A relaxation stops, often at its first step in the second functional, once it is predicted to gain under 4 meV more in the first or 8 meV in the second, and that gain is counted. One that runs out of steps may have up to 50 meV left. The size correction (after Kumagai and Oba) uses a static permittivity of 11.7.", "VASP then ran HSE06 on five of the defect's structures and on the perfect cell, with the atoms held. Those are the states that were stable in r²SCAN or might become so, and the hybrid hasn't tested any other charge. The valence-band top is the perfect cell's highest level, moved by r²SCAN's step from its k-point to the true top, and the gap of 2.0 eV is HSE06's by our DFT code.", "As the Fermi level rises through the gap, the defect's charge goes from +2 to +1, then 0, then −1. (+2/+1) lies 1.18 eV above the valence-band top and 0.83 eV below the conduction-band bottom. (+1/0) lies 1.34 eV above the valence-band top and 0.66 eV below the conduction-band bottom. (0/−1) lies 1.85 eV above the valence-band top and 0.16 eV below the conduction-band bottom.", "Counting from the valence-band top, the study from r²SCAN's energies, in the same gap, has (+2/+1) at 1.05 eV; (+1/0) at 1.29 eV; (0/−1) at 1.79 eV.", "At a charge of +2, it has 4 P at 2.26 Å, where In had 4 P at 2.55 Å. At a charge of +1, with one unpaired electron and 78% of the atoms' spin on five P, it has 4 P at 2.35 Å, where In had 4 P at 2.55 Å. At a charge of 0, it has 4 P at 2.36 to 2.49 Å, where In had 4 P at 2.55 Å. At a charge of −1, with one unpaired electron and 76% of the atoms' spin on three P, it has 3 P at 2.24 to 2.40 Å, where In had 4 P at 2.55 Å (of which 1 P is now 3.40 Å away), and lies 1.1 Å off the site.", "The charge +1 is stable by only 0.08 eV, which is within this method's error, so it may not be stable at all."]}, "run_times": {"this_property": ["Our DFT code, r²SCAN single point (8 atoms, 54 k-points): 5 s on 4 vCPUs (AMD EPYC).", "Our DFT code, HSE06 single point with band energies (8 atoms, 54 k-points, bands at 1 k-point): 16 s on 16 vCPUs (AMD EPYC).", "Our DFT code, r²SCAN single point with band energies (8 atoms, 5×5×5 k-mesh, bands at 4 k-points): 6 s on 4 vCPUs (AMD EPYC).", "Our DFT code, r²SCAN DFPT Γ-point phonons, permittivity and Born charges with their ground state (8 atoms, 5×5×5 k-mesh, further k-points of its own for the field's response): 20 s on 16 vCPUs (AMD EPYC).", "pydefect, finite-size charge corrections, 19 runs: 1 to 3 s each on 4 vCPUs, summing to 38 s.", "Its runs, timed or not, include those on the perfect crystal, and the semilocal search for the defect's structures."]}}